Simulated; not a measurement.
{"formula": "MnB4", "space_group": "Pnnm", "property": "phonon spectrum", "method": {"name": "harmonic phonons by finite displacements in r²SCAN", "program": "The DFT code for the forces and phonopy 4.13 for the interpolation, with our own scripts for the force constants and sums", "known_error": "In our tests on crystals that r²SCAN makes magnetic metals, the highest optical frequency at Γ, without any longitudinal shift, was typically 4% from the measured one and at worst 19% (12 crystals), but it gave a stable ferromagnet (hcp Co) a large imaginary mode in two programs."}, "notes": ["The force constants are from frozen waves at 10 distinct wavevectors, on a superlattice that is at least 9 Å across.", "The electrons are smeared by 0.15 eV, which weakens any anomaly that comes from the Fermi surface.", "On a superlattice under 10 Å across the displacements may be off by 5% or more, since it has few of the long waves on which they rest.", "The sums over the modes are given whether or not the crystal survives to each temperature, and leave out anharmonicity, thermal expansion, the electrons' part and the spins' part.", "The k-points can move a metal's low modes far: in our tests a denser mesh raised one by half in one metal, and made a large imaginary one real in another.", "The spectrum is that of this magnetic state, and weak moments that the real metal lacks could hide an instability.", "An instability that the Fermi surface causes between the calculated wavevectors could be missed, as could a weak one to a uniform strain.", "The Debye temperature is that of a Debye spectrum with the same mean frequency, and can lie far from the usual one, which rests on the sound waves.", "The dispersion's lines are in the reciprocal axes of the conventional cell, and run from Γ up to the wave that doubles the primitive cell. A point with * is interpolated, which is least sure for the lowest branches, and can make a real mode imaginary. On a superlattice under 10 Å across, a low mode with * can be off by half or more, as one was in our test of HfVGe.", "Wavevectors q are in the reciprocal axes of the conventional cell.", "The remaining notes are on the crystal's structure and ground state.", "r²SCAN can give a metal moments that are too large, or that the real one lacks, and can choose the wrong order."], "values": {"has_imaginary_modes": false, "highest_frequency_cm-1": 971, "optical_frequencies_at_gamma_cm-1": [277, 305, 328, 381, 430, 431, 436, 446, 457, 464, 538, 567, 573, 580, 671, 681, 689, 693, 697, 737, 740, 741, 744, 891, 909, 941, 971], "frequencies_at_zone_boundary_cm-1": {"q = (0, 1/2, 0)": [210, 210, 214, 214, 349, 349, 385, 385, 433, 433, 456, 456, 531, 531, 564, 564, 648, 648, 666, 666, 675, 675, 713, 713, 727, 727, 892, 892, 971, 971], "q = (1/2, 0, 0)": [233, 233, 236, 236, 307, 307, 420, 420, 421, 421, 457, 457, 521, 521, 565, 565, 613, 613, 668, 668, 707, 707, 713, 713, 760, 760, 909, 909, 947, 947], "q = (1/2, 0, 1/2)": [247, 247, 326, 326, 335, 335, 424, 424, 433, 433, 536, 536, 636, 636, 640, 640, 646, 646, 667, 667, 699, 699, 719, 719, 738, 738, 906, 906, 957, 957], "q = (1/2, 1/2, 0)": [255, 255, 279, 279, 388, 388, 415, 415, 437, 437, 443, 443, 479, 479, 565, 565, 637, 637, 666, 666, 696, 696, 709, 709, 712, 712, 921, 921, 953, 953], "q = (0, 1/2, 1/2)": [280, 280, 332, 332, 396, 396, 414, 414, 414, 414, 478, 478, 606, 606, 652, 652, 656, 656, 663, 663, 690, 690, 732, 732, 734, 734, 902, 902, 946, 946], "q = (1/2, 1/2, 1/2)": [281, 281, 291, 291, 388, 388, 399, 399, 439, 439, 500, 500, 616, 616, 638, 638, 647, 647, 669, 669, 696, 696, 728, 728, 767, 767, 904, 904, 945, 945], "q = (0, 0, 1/2)": [304, 304, 320, 320, 344, 344, 424, 424, 428, 428, 520, 520, 605, 605, 641, 641, 644, 644, 682, 682, 684, 684, 719, 719, 722, 722, 902, 902, 957, 957]}, "dispersion_cm-1": {"(ζ, 0, 0)": {"ζ = 0": [0, 0, 0, 277, 305, 328, 381, 430, 431, 436, 446, 457, 464, 538, 567, 573, 580, 671, 681, 689, 693, 697, 737, 740, 741, 744, 891, 909, 941, 971], "ζ = 1/4*": [127, 130, 191, 283, 292, 333, 393, 422, 429, 451, 452, 459, 462, 545, 560, 568, 592, 652, 667, 676, 691, 702, 731, 732, 750, 757, 897, 912, 939, 963], "ζ = 1/2": [233, 233, 236, 236, 307, 307, 420, 420, 421, 421, 457, 457, 521, 521, 565, 565, 613, 613, 668, 668, 707, 707, 713, 713, 760, 760, 909, 909, 947, 947]}, "(0, ζ, 0)": {"ζ = 0": [0, 0, 0, 277, 305, 328, 381, 430, 431, 436, 446, 457, 464, 538, 567, 573, 580, 671, 681, 689, 693, 697, 737, 740, 741, 744, 891, 909, 941, 971], "ζ = 1/4*": [113, 113, 216, 276, 283, 331, 382, 420, 428, 442, 447, 457, 487, 542, 564, 573, 602, 671, 674, 682, 689, 699, 707, 718, 732, 747, 887, 904, 958, 970], "ζ = 1/2": [210, 210, 214, 214, 349, 349, 385, 385, 433, 433, 456, 456, 531, 531, 564, 564, 648, 648, 666, 666, 675, 675, 713, 713, 727, 727, 892, 892, 971, 971]}, "(0, 0, ζ)": {"ζ = 0": [0, 0, 0, 277, 305, 328, 381, 430, 431, 436, 446, 457, 464, 538, 567, 573, 580, 671, 681, 689, 693, 697, 737, 740, 741, 744, 891, 909, 941, 971], "ζ = 1/4*": [184, 201, 241, 293, 328, 345, 368, 419, 468, 499, 500, 522, 528, 553, 554, 593, 595, 670, 684, 698, 704, 704, 708, 730, 732, 737, 898, 911, 951, 958], "ζ = 1/2": [304, 304, 320, 320, 344, 344, 424, 424, 428, 428, 520, 520, 605, 605, 641, 641, 644, 644, 682, 682, 684, 684, 719, 719, 722, 722, 902, 902, 957, 957]}}, "density_of_states": {"bin_width_cm-1": 50, "percent_of_modes": [0, 0, 0, 1, 2, 7, 6, 4, 11, 5, 5, 6, 8, 14, 13, 2, 0, 1, 7, 5]}, "mean_frequency_cm-1": 579, "mean_frequency_by_element_cm-1": {"Mn": 335, "B": 640}, "debye_temperature_of_the_mean_frequency_K": 1111, "widest_gap_cm-1": 120, "branch_groups": [{"branches": 26, "range_cm-1": [0, 767], "kinetic_energy_percent": {"B": 77, "Mn": 23}}, {"branches": 2, "range_cm-1": [887, 921], "kinetic_energy_percent": {"B": 100}}, {"branches": 2, "range_cm-1": [939, 971], "kinetic_energy_percent": {"B": 99}}], "zero_point_energy_meV_per_atom": 107.7, "vibrational_free_energy_meV_per_atom": {"50 K": 108, "100 K": 108, "200 K": 105, "298 K": 99, "600 K": 53, "1000 K": -58}, "vibrational_entropy_J_per_K_mol_atoms": {"50 K": 0.1, "100 K": 0.6, "200 K": 3.9, "298 K": 8.3, "600 K": 20.7, "1000 K": 32.2}, "isochoric_heat_capacity_J_per_K_mol_atoms": {"50 K": 0.2, "100 K": 2.0, "200 K": 8.3, "298 K": 13.8, "600 K": 21.0, "1000 K": 23.4}, "isochoric_specific_heat_at_298_K_J_per_g_K": 0.702, "mean_on_site_force_constant_N_per_m": {"Mn": 404, "B": 281}, "rms_displacement_along_one_axis_at_298_K_Å": {"Mn": 0.043, "B": 0.059}, "rms_displacement_along_one_axis_at_0_K_Å": {"Mn": 0.032, "B": 0.052}, "rms_displacement_by_axis_at_298_K_Å": {"Mn": {"a": 0.043, "b": 0.038, "c": 0.047}, "B": {"a": 0.062, "b": 0.055, "c": 0.059}}}, "measured": ["Measured on MnB4 (monoclinic, P21/c): Debye temperature 1095 K (calorimetric, thermal-relaxation calorimetry)."], "structure": {"cell": {"a": 4.594, "b": 5.336, "c": 2.938}, "sites": [["Mn", "2a", 0, 0, 0], ["B", "4g", 0.1666, 0.3691, 0], ["B", "4g", 0.2345, 0.6835, 0]], "relaxed_in": "r²SCAN", "starting_structure": "a calculated one from the Materials Project"}, "ground_state": {"method": "r²SCAN", "program": "dft", "energy_above_hull_meV_per_atom": 0, "magnetic_order": "antiferromagnetic"}, "notes_on_the_results": {"notes": ["The zone's boundary is listed only where a wave doubles the cell. The softest mode there has 59% of its kinetic energy on Mn and 41% on B, and moves the atoms mostly along a.", "The forces are those of its calculated antiferromagnetic order at 0 K.", "The remaining notes are on the crystal's structure and ground state.", "The crystal's relaxation began in space group P2_1/c with 20 atoms in the primitive cell, and ended within 0.03 Å of the higher symmetry of space group Pnnm."]}, "run_times": {"this_property": ["r²SCAN single point, 64 runs (spin-polarised): from 12 s (10 atoms, 768 k-points) to 4.0 min (40 atoms, 192 k-points) on 16 vCPUs, summing to 94 min.", "phonopy, phonon spectrum and thermal properties from given force constants (10 atoms): 2 s on 4 vCPUs (AMD EPYC).", "phonopy, phonon density of states from given force constants (10 atoms): 2 s on 4 vCPUs (AMD EPYC).", "phonopy, phonon dispersion from given force constants (10 atoms): 2 s on 4 vCPUs (AMD EPYC).", "Together these used 25 vCPU-hours."]}}